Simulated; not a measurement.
{"formula": "La4Si2O7Se3", "space_group": "I4_1/amd", "property": "point defect", "of": {"defect": "Gd on La's site", "site": ["La", "16g", 0.1719, 0.4219, 0.875]}, "method": {"name": "r²SCAN supercell at one k-point, searched from several starting structures in PBEsol, corrected for its size, and set against HSE06's band edges, with the 4f electrons of Gd held in the core, as many as Gd³⁺ has, but put in the valence for a final correction to the energy", "program": "VASP 6.6.1, with our DFT code for the band edges and the permittivity, and pydefect 0.10.1 for the correction", "known_error": "This sort of defect wasn't checked systematically, but donors' levels deeper than 0.1 eV were 0.4 eV from measured ones on average, and anion vacancies' 0.6 eV; any level at which the 4f shell of Gd gains or loses an electron is missing, and so is any charge that needs one; formation energies were 0.5 eV off for Schottky and Frenkel pairs, nearly all in halides, and a like calculation of neutral oxygen vacancies was 0.8 eV off. The correction for Gd's 4f electrons hasn't been checked against measurement."}, "notes": ["O₂ is taken as no richer than at 1000 K and 1 bar, and all else is at 0 K.", "An electron that might trap itself beside it wasn't sought. Only the nearest neighbours are listed, so longer bonds may be left out. HSE06 often makes so wide a gap too narrow, by a few tenths of an eV or, in the widest, by over 2 eV, so levels may lie further from one edge or both than is given, and one just inside the true gap may be missed. The edges' error also passes into the formation energies of charged states, and of those with a shallow or localised carrier.", "The remaining notes are on the crystal's structure and ground state.", "The gap in r²SCAN is typically 20 to 30% too narrow, by our tests."], "caution": "Some of these results are doubtful; see the notes after them.", "structure": {"origin_choice": 2, "cell": {"a": 12.307, "c": 14.75}, "sites": [["La", "16g", 0.1719, 0.4219, 0.875], ["La", "16h", 0, 0.0094, 0.3343], ["Si", "16h", 0, 0.1266, 0.0944], ["O", "8e", 0, 0.25, 0.1376], ["O", "16h", 0, 0.0274, 0.1698], ["O", "32i", 0.1155, 0.1098, 0.0421], ["Se", "4a", 0, 0.75, 0.125], ["Se", "4b", 0, 0.25, 0.375], ["Se", "16f", 0.3529, 0, 0]], "relaxed_in": "r²SCAN", "starting_structure": "a calculated one from the Materials Project"}, "values": {"host_band_gap_eV": 3.33, "stable_charges": [0], "transition_levels": [], "formation_energy_with_fermi_level_at_valence_band_top_eV": {"0": 0.13}, "formation_energy_with_fermi_level_in_mid_gap_eV": 0.13, "growth_for_these_energies": {"favours_the_defect": "most", "chemical_potentials_from_elements_at_0_K_eV": {"Gd": -3.18, "La": -3.55}, "in_equilibrium_with": ["solid La₂Se₃ (structure by analogy)", "solid SiO₂ from the Materials Project", "solid Gd₂SiO₄Se (structure by analogy)"]}}, "ground_state": {"method": "r²SCAN", "program": "our DFT code", "energy_above_hull_meV_per_atom": 0, "magnetic_order": "none"}, "notes_on_the_results": {"notes": ["Charges from +2 to −2 were calculated, in a supercell of 64 atoms whose images lie 11.4 Å apart. There, at one mean-value k-point, away from Γ, VASP relaxed 16 defect structures with PBEsol, and then, with r²SCAN, the best at each charge that the defect held. A relaxation stops, often at its first step in the second functional, once it is predicted to gain under 4 meV more in the first or 8 meV in the second, and that gain is counted. One that runs out of steps may have up to 50 meV left. The size correction (after Kumagai and Oba) uses a static permittivity of 17.6 to 18.1 by axis. Of two sites it is on the one that is lowest at a charge of 0, by 0.12 eV in PBEsol. Its other charges were started only there, and on another site its levels may differ.", "Aligned by the mean electrostatic potential, HSE06's valence-band top lies 0.29 eV below r²SCAN's, and its conduction-band bottom 0.32 eV above r²SCAN's, whose gap is 2.73 eV with the supercell's settings. Unless it is said below, a deep level stays put while those edges move, so its depth changes by that edge's shift.", "At a charge of 0, it has 6 O at 2.47 to 2.70 Å and 3 Se at 2.94 to 3.01 Å, where La had 6 O at 2.57 to 2.71 Å and 3 Se at 2.99 to 3.05 Å. At a charge of +1 the defect has the localised hole. 73% of its orbital is on one Se. The Se's bond to Gd, of 2.94 Å, lengthens by 0.06 Å, and its 3 bonds to La, of 2.98 to 3.01 Å, lengthen by 0.09 Å.", "The following capture's numbers are only for information, and aren't settled, since the energy of one of its two charges isn't. At a charge of +1 the defect can capture an electron from the conduction-band bottom, which frees 2.76 eV. The atoms then move, by 2.6 amu^½ Å in mass-weighted distance, and give 0.71 eV to phonons, so the emission peaks at 2.05 eV. Of that relaxation, 0.26 eV is the correction for the cell's size, mostly for the ions' polarisation beyond it. The motion and its forces are only those within the cell. By the forces that set off that motion, the phonons' mean energy is 49 meV, and so the Huang–Rhys factor is 15. That makes the band 0.44 eV wide at half its height in the cold, and 0.51 eV at 300 K. The two states' parabolas cross 1.5 eV up, which is the classical barrier to capture without light. Any error in HSE06's gap passes into these energies.", "The 4f electrons of Gd are held in the core, so any band edge, level or trapping that they would bring is left out. But the competing phases have those electrons in the valence. So VASP repeated the finished supercell that way at a charge of 0, with the atoms held and seven more unpaired electrons, and likewise the ferromagnetic metal. That moved the formation energy by +0.23 eV at 0, which the energies here include. The change at 0 is taken to hold at a charge of +1 too, where Gd's own state is much the same. Much of the conduction-band bottom lies on La, whose 4f levels r²SCAN misplaces, so the defect's levels are less sure than usual.", "A hole traps itself beside it by 0.57 eV, and in the perfect crystal by 0.52 eV, so the defect hardly binds it, and the energy and levels at a charge of +1 aren't counted.", "These numbers aren't settled, and are only for information. With the Fermi level at the valence-band top, the formation energy came out at −0.43 eV at a charge of +1. A localised carrier's energy is from an orbital of the distorted cell without it, and moves with its band edge from r²SCAN to HSE06. Counted from the valence-band top, the runs put the level (+1/0) at 0.57 eV."]}, "run_times": {"this_property": ["Our DFT code, r²SCAN single point (64 atoms, 2×2×2 k-mesh): 23 s on 4 vCPUs (AMD EPYC).", "Our DFT code, HSE06 single point with band energies (64 atoms, 2×2×2 k-mesh, bands at 1 k-point): 14 min on 32 vCPUs (AMD EPYC).", "Our DFT code, r²SCAN single point with band energies (64 atoms, 16 k-points, bands at 4 k-points): 23 s on 16 vCPUs (AMD EPYC).", "Our DFT code, r²SCAN DFPT Γ-point phonons, permittivity and Born charges with their ground state (64 atoms, 16 k-points, further k-points of its own for the field's response): 5.2 min on 16 vCPUs (AMD EPYC).", "pydefect, finite-size charge corrections, 19 runs: 2 to 3 s each on 4 vCPUs (AMD EPYC), summing to 43 s.", "Its runs, timed or not, include those on the perfect crystal, and any on an element, but not those behind its hull of competing phases."]}}